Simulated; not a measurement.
{"formula": "Pd8AlSi2", "space_group": "C2/m", "property": "optical response and colour of a metal", "method": {"name": "r²SCAN", "program": "dft", "known_error": "In our tests on 21 metals, its reflectance near 633 nm missed the measured one by 4 percentage points in the median, but by 19 to 28 in copper, TiN and AuAl₂, and in an earlier test by 38 in VN."}, "notes": ["The spectrum is that of independent particles, without local fields or spin–orbit coupling. The free electrons' damping isn't calculated, but taken as 0.1 eV. The transitions between bands are smeared by 0.1 eV, and their lifetimes, which would smooth peaks and dips, are left out.", "A reflectance is a flat surface's at normal incidence, and the colour is that of its mirror reflection in daylight. They and ε are means over polarisations. The film is free-standing and has that mean ε, and the sunlight is AM1.5G. The sphere is far smaller than the wavelength, and a value for a range is a mean over photon energy.", "The lowest plasmon is taken as the first energy at which ε₁ rises through zero with an ε₂ under 2, or under 5 if that zero is sharp. The strongest peak of energy loss can lie far higher. Over 8 eV ε₁ often grazes zero, so the plasmon can be many eV wide, and another zero could have counted. Its energy hasn't been tested against measurement."], "structure": {"cell": {"a": 14.395, "b": 3.979, "c": 5.927, "beta": 109.79}, "sites": [["Pd", "4i", 0.0946, 0, 0.4701], ["Pd", "4i", 0.1745, 0, 0.9637], ["Pd", "4i", 0.3037, 0, 0.693], ["Pd", "4i", 0.4695, 0, 0.2229], ["Al", "2a", 0, 0, 0], ["Si", "4i", 0.3194, 0, 0.3096]], "relaxed_in": "r²SCAN", "starting_structure": "a calculated one from the Alexandria database"}, "values": {"unscreened_plasma_energy_of_free_electrons_eV": 4.97, "least_unscreened_plasma_energy_over_polarisations_eV": 4.42, "polarisation_of_plasmon_and_onset": "in the direction in which the crystal conducts best", "lowest_plasmon_eV": 16.77, "interband_onset_eV": null, "reflectance_percent": {"450 nm": 52, "550 nm": 55, "633 nm": 55, "650 nm": 55}, "permittivity_at_633_nm": {"ε1": -2.7, "ε2": 18}, "interband_ε2": {"0.5 eV": 70, "0.75 eV": 44, "1 eV": 23, "1.25 eV": 18, "1.5 eV": 17, "2 eV": 17, "3 eV": 11, "5 eV": 5.7}, "plasmonic_quality_−ε1/ε2_at_633_nm": 0.15, "colour_CIELAB": {"L*": 79, "a*": 0, "b*": 3, "C*": 3}, "sunlight_absorbed_by_an_opaque_piece_percent": 38, "daylight_through_a_10_nm_film_percent": 27, "width_of_hyperbolic_range_eV": 0.0, "absorption_of_a_small_sphere_in_water_um2_per_um3": {"400 to 700 nm": 19, "700 to 1350 nm": 6.5}, "mean_interband_ε2_from_800_to_2500_nm": 31}, "ground_state": {"method": "r²SCAN", "program": "dft", "energy_above_hull_meV_per_atom": 46, "magnetic_order": "none"}, "notes_on_the_results": {"notes": ["The free electrons' plasma energy is 4.97 eV (5.4 along b, 5.1 nearly perpendicular to the ab plane and 4.4 at 6° from a). The plasmon is given for light polarised in the direction in which the crystal conducts best. That polarisation's ε₁ first rises through zero at 1.70 eV, but with an ε₂ of 16 that is too damped to count as a plasmon. The lowest zero that is sharp, or has little loss, is the plasmon at 16.77 eV.", "For light polarised in the direction in which the crystal conducts best, the ε₂ of the transitions between bands is already over 1 at 0.3 eV, the lowest energy that is looked at, so no onset is given. A clear window, in which it stays under 1 just above the plasmon, is looked for only where the plasmon lies under 5 eV.", "At 633 nm, by axis, ε is −6.4 + 17i at 26° from c, −2.0 + 18i at 46° from a and 0.32 + 18i along b. Depending on the polarisation, the reflectance runs from 52 to 60%, a contrast of 8 points.", "The absorption of a small sphere of it in water has no strong, clear peak between 0.5 and 5 eV, but rises to 67 μm² per μm³ by 5 eV. The sphere's plasmon needs ε₁ near −3.5 and a small ε₂.", "From 4.53 eV to 5.22 eV, ε₁ is negative for one polarisation and positive for another, and that is the widest of several such stretches. But to count as hyperbolic it has to be larger in size than ε₂ in both, and no such range is 0.05 eV wide. Within that stretch it comes nearest at 4.94 eV, where ε is −0.35 + 5.4i at 6° from a and 0.34 + 5.3i nearly perpendicular to the ab plane."]}, "run_times": {"this_property": ["r²SCAN single point with independent-particle optics (11 atoms, 384 k-points, 170 bands, k·p interpolation between the k-points): 73 s on 16 vCPUs (AMD EPYC)."]}}